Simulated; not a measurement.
{"formula": "Tl2PbHfSe4", "space_group": "C2/c", "property": "refractive index and optical absorption", "method": {"name": "r²SCAN+rVV10 by independent particles, moved to HSE06's gap, without excitons, local fields, phonons or spin–orbit coupling", "program": "dft", "known_error": "In our tests on 54 crystals with direct gaps over 1.2 eV, it missed the refractive index measured below the gap by 3% on average, while Abbe numbers were about a quarter too high, and absorption near the edge was often only half the measured."}, "notes": ["If p, d or f levels of Tl and Pb form a band edge, spin–orbit coupling mixes them, which can brighten a weak or forbidden transition, though not one that parity forbids, and can shrink the spread between polarisations.", "The onsets share the error of HSE06's gap. In our tests on 56 compounds of Tl, Pb or Bi, HSE06 without spin–orbit coupling missed the measured gap by 0.5 eV on average, and was usually too wide.", "Coordinates of k are in the reciprocal axes of the conventional cell.", "The remaining notes are on the crystal's structure and ground state.", "Without spin–orbit coupling, the gap in r²SCAN+rVV10 of a compound of Pb, Bi or Po can be far wider than the real one, as it is in PbTe and Bi₂Te₃.", "With spin–orbit coupling a gap in r²SCAN+rVV10 is usually too narrow, so it needn't be nearer the real one than the gap without."], "caution": "Some of these results are doubtful; see the notes after them.", "structure": {"cell": {"a": 15.937, "b": 8.498, "c": 6.994, "beta": 109.15}, "sites": [["Tl", "8f", 0.248, 0.1261, 0.2282], ["Pb", "4e", 0, 0.8774, 0.25], ["Hf", "4e", 0, 0.3771, 0.25], ["Se", "8f", 0.0987, 0.3973, 0.0039], ["Se", "8f", 0.1088, 0.1582, 0.4667]], "relaxed_in": "r²SCAN+rVV10", "starting_structure": "a measured one from the Crystallography Open Database"}, "values": {"refractive_index_at_long_wavelengths": 3.18, "electronic_permittivity": 10.1, "refractive_index_at_589_nm": 3.76, "refractive_index_at_589_nm_by_polarisation": {"nearly perpendicular to the ab plane": 3.66, "along b": 3.79, "at 9° from a": 3.84}, "birefringence_at_long_wavelengths": 0.094, "birefringence_at_589_nm": 0.187, "abbe_number": null, "onset_of_direct_absorption_at_1_per_μm_eV": 2.24, "onset_above_band_gap_eV": 1.22, "onset_of_direct_absorption_at_10_per_μm_eV": 2.55, "direct_absorption_at_589_nm_per_μm": 0.55, "efficiency_of_an_ideal_solar_cell_0.5_μm_thick_by_direct_absorption_percent": 7.3}, "ground_state": {"method": "r²SCAN+rVV10", "program": "dft", "energy_above_hull_meV_per_atom": 0, "magnetic_order": "none"}, "notes_on_the_results": {"notes": ["Every transition is moved up by 0.37 eV, which makes the least direct gap 2.03 eV, as in HSE06. The band gap in HSE06 is 1.03 eV, and without phonons nothing is absorbed between the two.", "The transition across r²SCAN+rVV10's least direct gap, at the zone-boundary point k = (1, 0, 0), is weak: its Kane energy 2|p|²/m is 0.74 eV, as a mean over polarisations. The first transition at that point whose mean Kane energy is 1 eV or more lies 0.96 eV higher.", "Some polarisation reaches 1 per μm at 2.05 eV, and at 2.36 eV all of them do, a spread of 0.31 eV. The first polarisation lies at 22° from a and the last at 35° from c, 84° apart.", "Up to 9 eV, the mean ε₂, smoothed, has a peak of 19 at 4.0 eV.", "Light of 589 nm lies above the direct gap, so the index there is the real part of a complex one, which we haven't tested and which can change fast with the wavelength. The mean index rises by 0.7867 from 656 to 486 nm, for an Abbe number of 3.5, which doesn't count, since the crystal absorbs at or near those wavelengths.", "Sunlight (AM1.5G) offers 46.8 mA/cm² above the band gap of 1.03 eV, of which a film 500 nm thick on a mirror, with no reflection at its front, absorbs 11.4 by direct transitions. With only the radiative loss of a perfect absorber with that gap, a film's efficiency would be 7.3%. With so indirect a gap a real film also absorbs with a phonon's help, as silicon does, and could be far more efficient.", "Spin–orbit coupling, which is left out, narrows the least direct gap by 0.22 eV, and may move the onsets by as much. The absorption at 589 nm could then be much stronger."]}, "run_times": {"this_property": ["HSE06 single point with band energies (16 atoms, 48 k-points, bands at 5 k-points): 59 s on 32 vCPUs (AMD EPYC).", "r²SCAN+rVV10 single point with independent-particle optics, 2 runs (16 atoms, 75 k-points): 28 s (1 k-point for the optics, 40 empty bands) and 5.9 min (90 empty bands) on 16 vCPUs (AMD EPYC).", "Together these used 2.2 vCPU-hours."]}}